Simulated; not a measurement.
{"series": "the step H in the O vacancy → the vacancy + H on a nearby anion, in a cell of charge +1, at the O vacancy of amorphous HfO₂ in a stack of HfO₂ on Ge(001), by its depth at interface 1, the upper (001) face of Ge under HfO₂", "what_changes": "its depth, and with it the local bonds and strain, which differ from site to site", "about": "These values are gathered from the members' own records, and the series may have further members that aren't given here. A pair of members is compared in the methods that have both. The methods disagree on it if two put it in opposite orders, each by more than any stated margin, and it's otherwise too close to tell if one is within that margin. Signs are counted likewise. A percentage is null where the mean size is within the margin. Agreement between methods doesn't show that they're right.", "quantities": [{"quantity": "the barrier from the start, in eV", "methods_and_checks": ["Plane-wave PAW DFT, with waves that fade out about a cutoff of 510 eV and end at 561, the one k-point (¼, ¼, ¼) and 0.01 eV of Gaussian smearing. A learned potential proposed each route, and r²SCAN and HSE06 each relaxed its ends and its elastic band, unless a member's note says otherwise. The other hybrids are single points on HSE06's path, and the other functionals on r²SCAN's. Each member has its own lowest route, so the partner atoms can differ, as well as what the series changes. A route has a start and an end. Each is this route's own local minimum, with the reactants or the products side by side, and their lowest form can lie well under it. Against 10 measured activation energies of H₂'s reaction with dangling bonds and of the H's loss, with zero-point terms, HSE06 was 0.35 eV off on average (16% of their size). That missed our marks, but beat predicting no change between like cases. The others' mean misses were: HISS 0.36 eV (17%), r²SCAN 0.39 eV (18%). At the Si and Ge of a channel, its barriers counted from H₂ in the gas were on average 0.33 eV too low (21%), and its energies to free an H atom 0.48 eV too high (18%). Some of the measured barriers count from H₂ dissolved in the oxide, which could move that first error by 0.1 eV (6%) either way. Those are all in Si, SiGe, SiC or SiO₂, and no other material's, passivant's or step's energy was checked."], "members": [{"member": "at a depth of 0.4 Å (O89, which was bonded to two Ge and one Hf)", "note": "In HSE06 and r²SCAN an atom over 5 Å away moves by over 0.4 Å between the ends, so the energies may include a change in the stack itself. The two paths differ in whether O93–Hf214 changes, so some of the functionals' spread may come from that.", "HSE06": 0.71, "HISS": 0.86, "r²SCAN": 0.68}, {"member": "at a depth of 1.2 Å (O92, which was bonded to one Ge and one Hf)", "note": "In r²SCAN another route's end, with the products placed otherwise, lies 0.33 eV under this one's, so the barrier from there is that much higher. The two paths differ in whether Hf119–O190 and O97–Hf122 change, so some of the functionals' spread may come from that.", "HSE06": 0.32, "HISS": 0.42, "r²SCAN": 0.32}, {"member": "at a depth of 2.4 Å (O172, which was bonded to three Hf)", "note": "In HSE06 O92 has left its own site at the end, and lies 0.2 Å from the vacancy's. So the vacancy has moved, and the energies that use the end include that move. In HSE06 the path passes a well of at least 0.83 eV, so it is more than one step, and only one of its tops was climbed. In r²SCAN the path passes a well of at least 0.97 eV, so it is more than one step, and only one of its tops was climbed. The two paths differ in whether Hf119–O148, Hf119–O190 and Hf128–O196 change, so some of the functionals' spread may come from that.", "HSE06": 2.31, "HISS": 2.67, "r²SCAN": 2.12}], "agreement": {"margin": 0.05, "all methods": {"on_each_member's_sign": {"agree": 3, "disagree": 0}, "on_each_pair's_order": {"agree": 3, "disagree": 0}}, "HISS against HSE06": {"on_each_member's_sign": {"agree": 3, "disagree": 0}, "on_each_pair's_order": {"agree": 3, "disagree": 0}, "mean_difference": 0.203, "mean_absolute_difference_as_percent_of_the_mean_size": 18.3, "mean_absolute_difference_in_changes_between_members_as_percent_of_their_mean_size": 13.1}, "r²SCAN against HSE06": {"on_each_member's_sign": {"agree": 3, "disagree": 0}, "on_each_pair's_order": {"agree": 3, "disagree": 0}, "mean_difference": -0.0733, "mean_absolute_difference_as_percent_of_the_mean_size": 6.6, "mean_absolute_difference_in_changes_between_members_as_percent_of_their_mean_size": 9.5}}}, {"quantity": "the reverse barrier, in eV", "methods_and_checks": ["Plane-wave PAW DFT, with waves that fade out about a cutoff of 510 eV and end at 561, the one k-point (¼, ¼, ¼) and 0.01 eV of Gaussian smearing. A learned potential proposed each route, and r²SCAN and HSE06 each relaxed its ends and its elastic band, unless a member's note says otherwise. The other hybrids are single points on HSE06's path, and the other functionals on r²SCAN's. Each member has its own lowest route, so the partner atoms can differ, as well as what the series changes. A route has a start and an end. Each is this route's own local minimum, with the reactants or the products side by side, and their lowest form can lie well under it. Against 10 measured activation energies of H₂'s reaction with dangling bonds and of the H's loss, with zero-point terms, HSE06 was 0.35 eV off on average (16% of their size). That missed our marks, but beat predicting no change between like cases. The others' mean misses were: HISS 0.36 eV (17%), r²SCAN 0.39 eV (18%). At the Si and Ge of a channel, its barriers counted from H₂ in the gas were on average 0.33 eV too low (21%), and its energies to free an H atom 0.48 eV too high (18%). Some of the measured barriers count from H₂ dissolved in the oxide, which could move that first error by 0.1 eV (6%) either way. Those are all in Si, SiGe, SiC or SiO₂, and no other material's, passivant's or step's energy was checked."], "members": [{"member": "at a depth of 0.4 Å (O89, which was bonded to two Ge and one Hf)", "note": "In HSE06 and r²SCAN an atom over 5 Å away moves by over 0.4 Å between the ends, so the energies may include a change in the stack itself. The two paths differ in whether O93–Hf214 changes, so some of the functionals' spread may come from that.", "HSE06": 2.12, "HISS": 2.4, "r²SCAN": 1.83}, {"member": "at a depth of 1.2 Å (O92, which was bonded to one Ge and one Hf)", "note": "In r²SCAN another route's end, with the products placed otherwise, lies 0.33 eV under this one's, so the barrier from there is that much higher. The two paths differ in whether Hf119–O190 and O97–Hf122 change, so some of the functionals' spread may come from that.", "HSE06": 0.52, "r²SCAN": 0.41}, {"member": "at a depth of 2.4 Å (O172, which was bonded to three Hf)", "note": "In HSE06 O92 has left its own site at the end, and lies 0.2 Å from the vacancy's. So the vacancy has moved, and the energies that use the end include that move. In HSE06 the path passes a well of at least 0.83 eV, so it is more than one step, and only one of its tops was climbed. In r²SCAN the path passes a well of at least 0.97 eV, so it is more than one step, and only one of its tops was climbed. The two paths differ in whether Hf119–O148, Hf119–O190 and Hf128–O196 change, so some of the functionals' spread may come from that.", "HSE06": 2.89, "HISS": 3.26, "r²SCAN": 2.65}]}, {"quantity": "the reaction energy, in eV", "methods_and_checks": ["Plane-wave PAW DFT, with waves that fade out about a cutoff of 510 eV and end at 561, the one k-point (¼, ¼, ¼) and 0.01 eV of Gaussian smearing. A learned potential proposed each route, and r²SCAN and HSE06 each relaxed its ends and its elastic band, unless a member's note says otherwise. The other hybrids are single points on HSE06's path, and the other functionals on r²SCAN's. Each member has its own lowest route, so the partner atoms can differ, as well as what the series changes. A route has a start and an end. Each is this route's own local minimum, with the reactants or the products side by side, and their lowest form can lie well under it. Against 10 measured activation energies of H₂'s reaction with dangling bonds and of the H's loss, with zero-point terms, HSE06 was 0.35 eV off on average (16% of their size). That missed our marks, but beat predicting no change between like cases. The others' mean misses were: HISS 0.36 eV (17%), r²SCAN 0.39 eV (18%). At the Si and Ge of a channel, its barriers counted from H₂ in the gas were on average 0.33 eV too low (21%), and its energies to free an H atom 0.48 eV too high (18%). Some of the measured barriers count from H₂ dissolved in the oxide, which could move that first error by 0.1 eV (6%) either way. Those are all in Si, SiGe, SiC or SiO₂, and no other material's, passivant's or step's energy was checked."], "members": [{"member": "at a depth of 0.4 Å (O89, which was bonded to two Ge and one Hf)", "note": "In HSE06 and r²SCAN an atom over 5 Å away moves by over 0.4 Å between the ends, so the energies may include a change in the stack itself. The two paths differ in whether O93–Hf214 changes, so some of the functionals' spread may come from that."}, {"member": "at a depth of 1.2 Å (O92, which was bonded to one Ge and one Hf)", "note": "In r²SCAN another route's end, with the products placed otherwise, lies 0.33 eV under this one's, so the barrier from there is that much higher. The two paths differ in whether Hf119–O190 and O97–Hf122 change, so some of the functionals' spread may come from that.", "HSE06": -0.2, "r²SCAN": -0.09}, {"member": "at a depth of 2.4 Å (O172, which was bonded to three Hf)", "note": "In HSE06 O92 has left its own site at the end, and lies 0.2 Å from the vacancy's. So the vacancy has moved, and the energies that use the end include that move. In HSE06 the path passes a well of at least 0.83 eV, so it is more than one step, and only one of its tops was climbed. In r²SCAN the path passes a well of at least 0.97 eV, so it is more than one step, and only one of its tops was climbed. The two paths differ in whether Hf119–O148, Hf119–O190 and Hf128–O196 change, so some of the functionals' spread may come from that."}]}]}